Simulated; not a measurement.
{"material": "amorphous In₅₉Zn₃₀Ga₁₁ oxide", "family": "amorphous oxide semiconductors", "design": {"base": "In", "second": "Zn", "second_percent": 30, "third": "Ga", "third_percent": 11, "fourth": null, "fourth_percent": 0}, "nominal_atomic_percent": {"Ga": 4.68, "In": 25.11, "O": 57.45, "Zn": 12.77}, "method": "The learned potential PET-MAD-S 1.6 cooled 6 melts of about 101 atoms (starting temperature 3000 to 3200 K) at 66 to 200 K/ps, with its pressure corrected to DFT's, to 45% of their starting temperature, and then to 300 K in a few ps. r²SCAN+rVV10 then relaxed each glass's atoms and volume at 0 K. Springs kept the hot anions from pairing. So fast a quench leaves more disorder than a real glass has, and the composition may really crystallise or unmix. VASP then calculated the cells in r²SCAN+rVV10 at one k-point, without spin. A cell counts as relaxed if no force is over 0.15 eV/Å. A learned potential proposes how the ions follow a strain or a field, and directions in which it slides are pinned. That can leave one cell's modulus a fifth too high. The moduli are Voigt's averages, an upper bound. Neighbours are counted within 1.32 times the cation's usual distance to its three nearest anions, and their means are over the cations. The mean bond length averages each kind of bond's median. The formation energy is from the elements' crystals and molecules, whose runs had their own cutoff and k-meshes, with no correction. The electrons' responses are plain r²SCAN's. ε∞ is from our DFT code, by perturbation theory on a 3×3×3 mesh, with the cells as VASP had relaxed them. The ions' part of κ is VASP's, with Born charges from a finite field at one k-point. The spectrum is VASP's, of independent electrons on a 3×3×3 mesh, with the empty bands raised by HSE06's shift. Tauc's line is fitted where α is 30,000 to 200,000 per cm, and no gap is given where it ends well below the cells' lowest transitions. The index is at 633 nm, from our DFT code's ε∞, with that spectrum's dispersion.", "check_against_measurements": {"summary": "Against measurements on dense films and bulk glasses of oxides and oxynitrides, this method's mean error, and its root-mean-square error in a change, were: density 1% low and 5% (45 cases); Young's modulus 18% low and 21% (29 cases); index 1% high and 3% (34 cases); dielectric constant κ 3% low and 37% (76 cases); Tauc gap 13% low and 23% (31 cases, and 1 with no value). Over amorphous materials of all sorts, they were 1% high and 2% for 50 bond lengths, and 1% high and 13% for 53 coordination numbers. No formation energy or thermal conductivity was compared. Those cases had ε∞ from VASP's finite field at one k-point, so the index and κ with our DFT code's ε∞ haven't been compared with measurements.", "properties": {"density": {"bar": "met", "least_change_taken_as_resolved": "12%"}, "Young's modulus": {"bar": "missed, with an error in a change of 21% (23% among films), against a bar of 11% and 64% for predicting no change", "least_change_taken_as_resolved": "26%"}, "refractive index": {"bar": "missed, with an error in a change of 4.1% among films, against a bar of 3.5% and 19% for predicting no change", "least_change_taken_as_resolved": "7%"}, "dielectric constant κ": {"bar": "missed, with an error in a change of 37% (45% among films), against a bar of 15% and 90% for predicting no change", "least_change_taken_as_resolved": "57%"}, "mean bond length": {"bar": "missed, with an error in a change of 2.7% among films, against a bar of 2% and 22% for predicting no change", "least_change_taken_as_resolved": "4%"}, "mean coordination number": {"bar": "missed, with an error in a change of 13% (15% among films), against a bar of 10% and 69% for predicting no change", "least_change_taken_as_resolved": "17%"}}}, "density_g_per_cm3": {"mean": 6.399, "standard_error": 0.094, "cells": 6}, "youngs_modulus_gpa": {"mean": 104.452, "standard_error": 6.278, "cells": 6}, "refractive_index": {"mean": 2.165, "standard_error": 0.014, "cells": 4}, "static_dielectric_constant": {"mean": 15.438, "standard_error": 0.58, "cells": 4}, "mean_coordination": {"mean": 5.082, "standard_error": 0.058, "cells": 6}, "mean_bond_length_angstrom": {"mean": 2.097, "standard_error": 0.004, "cells": 6}, "formation_energy_ev_per_atom": {"mean": -1.739, "standard_error": 0.011, "cells": 6}, "reuss_lower_bound_on_youngs_modulus_gpa": 95.897, "neighbours": {"Ga": {"O": {"number": 4.643, "median_distance_angstrom": 1.895}}, "In": {"O": {"number": 5.533, "median_distance_angstrom": 2.163}}, "O": {"Ga": {"number": 0.375, "median_distance_angstrom": 1.895}, "In": {"number": 2.424, "median_distance_angstrom": 2.163}, "Zn": {"number": 0.965, "median_distance_angstrom": 2.009}}, "Zn": {"O": {"number": 4.351, "median_distance_angstrom": 2.009}}}, "notes_on_the_results": {"remarks": ["1 of the 6 melts showed Bragg peaks at first, and ended amorphous only when cooled again, faster.", "HSE06's highest filled and lowest empty levels at Γ, which may be a defect's, lie 2.27, 2.11, 2.21, 2.07 eV apart in the cells. It puts the six levels on each side of the gap 1.15 eV further apart, on average, than r²SCAN does.", "No Tauc gap is given, since the fitted line ends below the cells' lowest transitions.", "The cells' own indices are 2.144, 2.199, 2.175, 2.140, and those cells' mean density is 6.333 g/cm³."]}, "run_times": ["r²SCAN response to a field in our DFT code, 4 runs (99 to 101 atoms): 27 to 29 s each on one H100."]}